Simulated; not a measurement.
{"formula": "RbKS", "space_group": "Pnma", "property": "point defect", "of": {"defect": "interstitial H"}, "method": {"name": "DD-RSH-CAM supercell at one k-point, with the atoms held where r²SCAN+rVV10 left them after a search in PBEsol, and corrected for its size", "program": "VASP 6.6.1, with our DFT code for the band gap and the permittivities, and pydefect 0.10.1 for the correction"}, "notes": ["Charges from +1 to −1 were calculated, in a supercell of 48 atoms whose images lie 12.4 Å apart. There, at one mean-value k-point, away from Γ, VASP relaxed ten defect structures with PBEsol, and then, with r²SCAN+rVV10, the best at each charge that the defect held. A relaxation stops, often at its first step in the second functional, once it is predicted to gain under 4 meV more in the first or 8 meV in the second, and that gain is counted. One that runs out of steps may have up to 50 meV left. The size correction (after Kumagai and Oba) uses a static permittivity of 7.3 to 8.0 by axis.", "VASP then ran DD-RSH-CAM on four of the defect's structures and on the perfect cell, with the atoms held. Those are the states that were stable in r²SCAN or might become so, and the hybrid hasn't tested any other charge. The valence-band top is the perfect cell's highest level, moved by r²SCAN's step from its k-point to the true top, and the gap of 4.7 eV is DD-RSH-CAM's by our DFT code. DD-RSH-CAM's share of exact exchange falls from 100% at short range to 31% at long range, which is the inverse of the crystal's electronic permittivity, and is half way between at 0.4 Å.", "Only its likeliest places were calculated, so a lower one may have been missed. Only the nearest neighbours are listed, so longer bonds may be left out.", "The remaining notes are on the crystal's structure and ground state.", "The gap in r²SCAN+rVV10 is typically 20 to 30% too narrow, by our tests."], "caution": "The crystal's structure or ground state is in some doubt; see the notes after the results.", "structure": {"cell": {"a": 8.135, "b": 4.977, "c": 9.38}, "sites": [["Rb", "4c", 0.0209, 0.25, 0.1821], ["K", "4c", 0.1502, 0.25, 0.576], ["S", "4c", 0.2635, 0.25, 0.8923]], "relaxed_in": "r²SCAN+rVV10", "starting_structure": "a calculated one from the Materials Project"}, "values": {"host_band_gap_eV": 4.72, "stable_charges": [1, -1], "transition_levels": [{"charges": "+1/-1", "above_valence_band_eV": 3.32, "below_conduction_band_eV": 1.41}]}, "ground_state": {"method": "r²SCAN+rVV10", "program": "our DFT code", "energy_above_hull_meV_per_atom": 0, "magnetic_order": "none"}, "notes_on_the_results": {"notes": ["As the Fermi level rises through the gap, the defect's charge goes from +1 to −1. (+1/−1) lies 3.32 eV above the valence-band top and 1.41 eV below the conduction-band bottom. It takes more than one electron at once (negative U), and there the charge 0 lies 0.55 eV higher.", "Counting from the valence-band top, the study from r²SCAN+rVV10's energies, in HSE06's gap of 3.4 eV, has (+1/0) at 1.99 eV; (0/−1) unsettled at 2.71 eV. That puts (+1/0) 1.42 eV below HSE06's conduction-band bottom. That study's energy at a charge of 0 isn't plain r²SCAN's, whose self-interaction tends to spread a carrier. The trapped electron's energy is taken from its orbital, as calculated in the same structure without that carrier.", "At a charge of +1, it has 1 S at 1.36 Å. At a charge of −1, it has 2 K at 2.48 to 2.75 Å and 3 Rb at 2.63 Å.", "With self-interaction taken out, the study in r²SCAN traps an electron 1.42 eV from the conduction-band bottom, at a charge of 0. Methods can differ by half an eV or more on such a carrier, even on one structure.", "The remaining notes are on the crystal's structure and ground state.", "Learned potentials relaxed some other structures of this formula and put them higher, and DFT didn't calculate them, so one may still be lower."], "on_the_method": {"known_error": "This sort of defect wasn't checked systematically, but donors' levels deeper than 0.1 eV were 0.4 eV from measured ones on average, and anion vacancies' 0.2 eV."}}, "run_times": {"this_property": ["Our DFT code, r²SCAN DFPT permittivity and Born charges with their ground state (12 atoms, 54 k-points, further k-points of its own for the field's response): 13 s on 16 vCPUs (AMD EPYC).", "Our DFT code, RPA@r²SCAN dielectric matrix at one q-point with its ground state (12 atoms, 2 k-points, 1,584 empty bands, 150 eV screening cutoff): 61 s on 16 vCPUs (Intel Xeon).", "Our DFT code, DD-RSH-CAM single point (12 atoms, 45 k-points): 78 s on 16 vCPUs (AMD EPYC).", "Our DFT code, r²SCAN single point, 2 runs (12 atoms): 12 s (24 k-points) and 26 s (108 k-points) on 4 vCPUs (AMD EPYC).", "Our DFT code, r²SCAN single point with band energies (12 atoms, 24 k-points, bands at 54 k-points): 8 s on 16 vCPUs (AMD EPYC).", "Our DFT code, r²SCAN single point with band energies (12 atoms, 24 k-points, bands at 4 k-points): 13 s on 4 vCPUs (AMD EPYC).", "Our DFT code, HSE06 single point (12 atoms, 45 k-points): 69 s on 16 vCPUs (AMD EPYC).", "Our DFT code, r²SCAN single point with band energies (12 atoms, 54 k-points, bands at 4 k-points): 10 s on 4 vCPUs (AMD EPYC).", "Our DFT code, r²SCAN DFPT Γ-point phonons, permittivity and Born charges with their ground state (12 atoms, 54 k-points, further k-points of its own for the field's response): 37 s on 16 vCPUs (AMD EPYC).", "pydefect, finite-size charge corrections, 18 runs: 2 to 3 s each on 4 vCPUs (AMD EPYC), summing to 41 s.", "Its runs, timed or not, include those on the perfect crystal, and the semilocal search for the defect's structures."]}}